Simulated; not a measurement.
{"formula": "In3CrZr3S8", "space_group": "P2_1/m", "property": "magnetic ground state among collinear orders", "method": {"name": "r²SCAN", "program": "dft", "known_error": "On metals of V to Ni other than oxides and halides in our tests, it told rightly whether a magnet has a net moment or is an antiferromagnet in 82 of 96, made strong magnets' net moments 14% too large on average, and gave moments to 13 of 22 that have no magnetic order. Its competing phases and elements may have used any of our builds. Put on one zero, their energies agreed within 0.13 meV per atom in nine of ten, but about one magnetic run in fifty ended in another state."}, "notes": ["The moments are spins alone, and a site's is that within a sphere whose radius is about 0.4 of its atom's shortest bond.", "A label such as Zr3 counts that element's sites, in the structure's order.", "Plain r²SCAN's moments in the antiferromagnetic metals that we tested were about right where the measured ones are large, but 1 to 2 μB too high where those are about 2 μB or less. Plain r²SCAN also gives moments, small or large, to many metals that have no magnetic order.", "Without a U, r²SCAN can turn an insulating sulfide or selenide with moments into a metal, as r²SCAN did GaV₄S₈ in our tests, though most such metals had no gap in HSE06 either."], "caution": "Some of these results are doubtful; see the notes after them.", "structure": {"cell": {"a": 9.024, "b": 7.205, "c": 11.438, "beta": 105.65}, "sites": [["In", "2a", 0, 0, 0], ["In", "2d", 0.5, 0, 0.5], ["In", "2e", 0.2101, 0.25, 0.2403], ["Cr", "2e", 0.7493, 0.25, 0.2505], ["Zr", "2b", 0.5, 0, 0], ["Zr", "2c", 0, 0, 0.5], ["Zr", "2e", 0.2493, 0.25, 0.7441], ["S", "2e", 0.2105, 0.25, 0.5136], ["S", "2e", 0.2932, 0.25, 0.9774], ["S", "2e", 0.7106, 0.25, 0.0284], ["S", "2e", 0.7882, 0.25, 0.4722], ["S", "4f", 0.0502, 0.5109, 0.7331], ["S", "4f", 0.45, 0.5113, 0.7668]], "relaxed_in": "r²SCAN", "starting_structure": "a calculated one from the Alexandria database"}, "values": {"magnetic_order": "antiferromagnetic", "kind_of_order_is_decided_in_this_method": false, "net_moment_μB_per_formula_unit": 0.0, "site_moments_μB": {"Cr": [2.73, -2.73], "Zr3": [0.14, -0.14], "Zr2": [0.21, -0.21]}, "list_of_orders": [{"order": "parallel spins", "energy_meV_per_magnetic_atom": 0}, {"order": "spins opposed in 2/3 of the Cr–Cr pairs at 7.22 Å and 2/3 at 8.89 Å", "energy_meV_per_magnetic_atom": 7.2}, {"order": "spins opposed in none of the Cr–Cr pairs at 7.22 Å and all at 8.89 Å", "energy_meV_per_magnetic_atom": 8.9}, {"order": "the ground state's order (spins opposed in 1/3 of the Cr–Cr pairs at 7.22 Å and 2/3 at 8.89 Å)", "energy_meV_per_magnetic_atom": 10.6}]}, "ground_state": {"method": "r²SCAN", "program": "dft", "energy_above_hull_meV_per_atom": 73}, "notes_on_the_results": {"notes": ["By their coarse meshes of k-points, the list's energies can be several meV off.", "The crystal's relaxation began in space group R-3m with 15 atoms in the primitive cell, and didn't keep that symmetry.", "The magnetic order is undecided, since the lowest states are too close to rank with confidence. One of them has a net moment of 2.4 μB per formula unit, and the values are for another. Spins are opposed in 1/3 of the Cr–Cr pairs at 7.21 Å and in all at 8.93 Å. The spins form (100) layers 4.4 Å apart, two up and two down. With its spins parallel, the net moment is 2.43 μB per formula unit, which counts the spin outside the spheres too.", "This is the lowest state found from eight collinear starts. The list's distances and energies, per Cr, are from rougher runs with fewer k-points, on the structure relaxed from parallel spins. With the two compared states relaxed and with the full k-points, this state lies 3.0 meV per Cr below parallel spins. The list leaves out further states, from +16.6 up.", "This order ends lower than in the list, after a relaxation that strains the crystal by up to 1.5% and shifts atoms by up to 0.34 Å.", "The ground state's Fermi level lies about 0.7 eV above a gap of about 0.7 eV, with 8 electrons between them for every 60 atoms."]}}